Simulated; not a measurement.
{"material": "amorphous SiO₂/largely crystalline HfO₂ with an oxide layer of 75% Sc and 25% Ba", "family": "dipole layers between amorphous silica and largely crystalline hafnia", "design": {"dopant": "Ba", "codopant": "Sc", "share": 75}, "added_cations_1e14_per_cm2": {"Ba": 1.81, "Sc": 5.44}, "method": "Learned potentials made this structure. NEP89 quenched the two films, and PET-MAD relaxed them, and then, with every mass set to 25 u, melted the middle of the stack at 5000 K, held it at 3200 K for 4.5 ps, cooled it to 1400 K in 9 ps and then to 100 K, and relaxed it. r²SCAN at 500 eV (PAW, Γ point, dipole correction) then relaxed it for up to 12 steps, towards 0.12 eV/Å. Atoms tagged 0 stayed where the potentials put them, and those tagged 2 moved as one body. The undoped stacks' and crystalline oxides' values were calculated beforehand in the DFT code, with the same PAW files. A threshold shift is the vacuum step of a blank, which is the same stack with a layer of HfO₂, less this stack's.", "check_against_measurements": "This method missed its check: for six elements, differences between mean shifts were 0.32 V off, where 0.25 was allowed and predicting no change gives 0.44. That supports a large change's direction, and not its size. The other quantities are unchecked. No measured shift was compared for Ba. Measured with Sc alone, in other stacks: −0.05 V for a whole film of its oxide, with fixed charge taken out (Adachi et al., ECS Transactions 11(4), 157, 2007).", "limits": "There is no silicon channel, gate metal or fixed charge, and the layer was put at the interface by hand. The potentials have no explicit long-range electrostatics. PET-MAD's energies favour large dipoles more than r²SCAN's do, so it probably exaggerates differences between layers. The slab's free faces can set its gap. The melt's height is fixed by an assumed volume for each oxide, which the added thickness mostly repeats.", "note": "This is one small glass. Its step scatters from glass to glass by 0.6 to 1.2 V, depending on the layer, so only the mean of many is a prediction. A state's shares are as the DFT code divides it among the atoms, and another division would give other shares.", "zero_of_the_shifts": "The blank only adds HfO₂ to HfO₂, which should shift nothing, yet its vacuum step lies 0.26 ± 0.05 V from that of the stack with no layer, for an unknown cause. So the zero of these shifts is unsure by about that much, and those from the blank were mostly more negative than the measured ones.", "threshold_shift_of_all_cells_V": {"mean": -0.555, "standard_error": 0.081, "cells": 128, "mean_from_the_stack_with_no_layer": -0.291}, "r2SCAN": {"vacuum_step_hafnia_less_silica_eV": 1.726, "slab_gap_eV": 2.62, "highest_filled_state_shares": {"Si": 0.0, "O": 0.96, "Hf": 0.04, "Ba": 0.0, "Sc": 0.0}, "lowest_empty_state_shares": {"Si": 0.26, "O": 0.69, "Hf": 0.0, "Ba": 0.04, "Sc": 0.0}, "threshold_shift_V": -3.144, "largest_force_left_eV_per_angstrom": 0.392, "dopants": {"Ba": {"effective_coordination_number": 5.23, "oxygen_bond_angstrom": 2.687, "share_of_its_oxygens_on_Si": 0.62, "share_of_its_oxygens_on_Hf": 0.31}, "Sc": {"effective_coordination_number": 4.71, "oxygen_bond_angstrom": 2.074, "share_of_its_oxygens_on_Si": 0.42, "share_of_its_oxygens_on_Hf": 0.62}}, "Si_O_Si_bridges": 40, "oxygens_on_one_Si": 16, "O_O_bonds": 0}, "structure_from_the_learned_potentials": {"cell_angstrom": [10.5, 10.5, 29.0], "elements": "Si O O Si Si Si Si O O Si Si O Si O O O O O O Si O O Si O O O O Si O Si O Si O O O O O O Si O O O Si O Si O Si Si O Si O Si Si O O Si O O O O O O O Si O Si O O O O O O O O O Hf Hf Hf O O O Hf O Hf O Hf O Hf Hf Hf O O O Hf O O Hf Hf O O Hf Hf O O O Hf O O Hf O O Hf O O O O O Hf Hf O O Hf O O Hf O O Hf Hf O O O O O O O O O O O Hf O O O Ba O Sc O O Sc Sc O O Sc Sc O O Sc O O O O Ba", "tags": "0001100000110101011101100110010111110111010011111000110111100100101010101212122222122221221121121121212111221112112121221122122221112112112111221111111111111111111", "positions_angstrom": [[0.76, 0.581, 5.944], [4.452, 4.374, 8.11], [8.65, 3.185, 6.833], [3.908, 3.599, 12.267], [10.147, 5.157, 10.302], [4.683, 7.5, 6.644], [5.706, 1.906, 6.037], [0.191, 9.733, 6.651], [2.17, 0.05, 5.292], [8.631, 1.666, 6.244], [6.238, 7.09, 10.825], [4.673, 6.988, 10.361], [9.533, 9.768, 7.794], [8.159, 6.299, 13.563], [4.379, 6.017, 6.031], [0.922, 4.395, 10.952], [1.183, 1.844, 6.87], [3.195, 10.07, 11.87], [8.941, 4.993, 11.322], [1.519, 1.745, 15.809], [5.341, 3.475, 5.772], [5.883, 10.195, 9.255], [6.785, 1.637, 17.325], [3.704, 10.429, 7.547], [3.813, 7.754, 8.0], [6.866, 8.316, 14.903], [10.452, 6.717, 10.023], [9.352, 4.511, 7.437], [2.787, 3.875, 6.133], [1.205, 4.905, 12.491], [4.206, 8.718, 5.653], [7.86, 5.166, 12.517], [10.127, 10.042, 9.285], [9.845, 4.045, 17.6], [0.208, 4.043, 13.427], [7.403, 1.775, 10.128], [7.197, 1.58, 5.494], [6.322, 8.212, 11.947], [3.22, 4.314, 9.247], [6.562, 5.643, 11.572], [8.646, 0.603, 7.487], [3.988, 3.935, 10.622], [1.56, 3.396, 7.081], [2.054, 3.38, 8.626], [3.352, 7.231, 9.471], [7.831, 3.649, 13.141], [0.847, 7.613, 11.086], [4.1, 0.774, 11.417], [2.212, 8.04, 10.288], [7.62, 7.162, 7.792], [9.89, 1.242, 5.251], [4.726, 0.668, 8.577], [6.842, 0.352, 10.454], [3.493, 2.013, 12.329], [8.622, 8.436, 7.789], [9.712, 10.182, 10.875], [7.111, 6.926, 9.369], [3.972, 1.3, 9.85], [5.676, 0.62, 17.936], [9.582, 4.357, 9.033], [0.354, 4.46, 6.802], [0.018, 8.912, 11.565], [4.675, 0.869, 5.317], [4.265, 4.461, 6.486], [2.976, 1.07, 15.595], [3.661, 10.243, 5.922], [2.627, 5.796, 9.254], [8.454, 5.859, 7.208], [1.108, 6.558, 12.349], [5.608, 1.663, 7.654], [8.074, 9.894, 10.959], [6.298, 7.531, 6.905], [2.1, 3.93, 18.965], [6.558, 1.547, 23.747], [8.094, 0.681, 17.089], [5.12, 1.546, 22.221], [9.398, 0.431, 15.708], [10.376, 5.041, 22.217], [6.232, 10.295, 21.934], [9.003, 5.04, 23.685], [3.707, 6.801, 21.742], [10.37, 1.546, 22.218], [8.944, 6.837, 17.455], [5.118, 8.547, 22.227], [3.705, 10.299, 21.738], [7.706, 10.294, 23.319], [8.965, 3.286, 21.734], [2.707, 7.768, 18.118], [7.708, 6.794, 23.319], [7.709, 3.291, 23.317], [2.482, 6.77, 16.217], [10.279, 8.814, 19.899], [3.747, 8.551, 23.699], [3.858, 3.089, 19.548], [9.352, 2.566, 15.225], [8.958, 6.796, 21.734], [5.531, 6.614, 19.633], [9.826, 6.976, 19.309], [1.306, 8.546, 23.746], [1.111, 6.689, 18.646], [2.456, 6.796, 23.323], [7.981, 4.789, 17.816], [6.241, 3.294, 21.926], [0.074, 1.513, 19.9], [4.666, 4.947, 15.412], [9.373, 2.213, 13.24], [0.992, 3.294, 21.926], [6.564, 5.042, 23.747], [0.291, 3.415, 19.295], [3.989, 9.33, 17.474], [4.447, 3.436, 17.739], [2.457, 3.294, 23.32], [4.926, 4.824, 20.157], [2.494, 9.127, 19.621], [0.985, 6.796, 21.933], [5.204, 8.553, 20.048], [0.983, 10.297, 21.932], [0.921, 7.93, 15.644], [2.453, 10.297, 23.323], [8.999, 8.546, 23.689], [4.257, 6.425, 18.128], [1.02, 10.368, 19.02], [3.748, 1.546, 23.695], [3.714, 3.292, 21.738], [8.361, 7.091, 15.429], [6.233, 6.797, 21.935], [1.312, 5.043, 23.746], [10.37, 8.546, 22.219], [5.125, 5.043, 22.222], [10.017, 1.064, 11.654], [10.032, 5.06, 20.089], [0.55, 1.086, 16.973], [8.955, 10.296, 21.732], [1.184, 9.054, 17.304], [8.327, 0.563, 13.901], [6.559, 8.545, 23.749], [2.696, 1.123, 19.037], [0.778, 1.138, 14.398], [1.306, 1.549, 23.748], [7.207, 2.997, 18.073], [4.262, 10.312, 19.417], [2.014, 8.739, 14.248], [3.752, 5.045, 23.691], [8.999, 1.541, 23.692], [6.727, 3.887, 9.531], [2.755, 4.596, 12.854], [10.388, 4.274, 15.582], [1.67, 3.37, 15.947], [9.559, 8.896, 15.452], [6.622, 9.62, 13.446], [6.108, 3.764, 14.89], [10.321, 6.272, 15.203], [5.253, 3.781, 13.041], [3.4, 4.796, 16.884], [2.669, 10.476, 13.75], [4.762, 9.976, 14.272], [5.014, 1.554, 20.161], [4.664, 0.188, 16.187], [5.723, 0.491, 11.712], [7.353, 6.067, 19.206], [7.522, 5.121, 15.922], [6.107, 1.946, 15.832], [4.271, 7.148, 14.168]]}, "structure_after_r2SCAN": {"cell_angstrom": [10.5, 10.5, 29.0], "elements": "Si O O Si Si Si Si O O Si Si O Si O O O O O O Si O O Si O O O O Si O Si O Si O O O O O O Si O O O Si O Si O Si Si O Si O Si Si O O Si O O O O O O O Si O Si O O O O O O O O O Hf Hf Hf O O O Hf O Hf O Hf O Hf Hf Hf O O O Hf O O Hf Hf O O Hf Hf O O O Hf O O Hf O O Hf O O O O O Hf Hf O O Hf O O Hf O O Hf Hf O O O O O O O O O O O Hf O O O Ba O Sc O O Sc Sc O O Sc Sc O O Sc O O O O Ba", "tags": "0001100000110101011101100110010111110111010011111000110111100100101010101212122222122221221121121121212111221112112121221122122221112112112111221111111111111111111", "positions_angstrom": [[0.76, 0.581, 5.944], [4.452, 4.374, 8.11], [8.65, 3.185, 6.833], [3.979, 3.615, 12.325], [10.112, 5.273, 10.257], [4.683, 7.5, 6.644], [5.706, 1.906, 6.037], [0.191, 9.733, 6.651], [2.17, 0.05, 5.292], [8.631, 1.666, 6.244], [6.249, 7.056, 10.785], [4.685, 7.016, 10.351], [9.533, 9.768, 7.794], [7.786, 5.798, 13.724], [4.379, 6.017, 6.031], [0.804, 4.367, 10.883], [1.183, 1.844, 6.87], [3.118, 10.125, 11.751], [8.979, 5.615, 11.334], [1.319, 1.83, 15.617], [5.341, 3.475, 5.772], [5.817, 10.097, 9.192], [6.628, 1.549, 17.234], [3.704, 10.429, 7.547], [3.813, 7.754, 8.0], [6.58, 8.23, 14.784], [10.63, 6.734, 9.795], [9.352, 4.511, 7.437], [2.787, 3.875, 6.133], [1.164, 4.861, 12.401], [4.206, 8.718, 5.653], [7.787, 5.073, 12.346], [10.213, 9.998, 9.228], [9.621, 3.996, 17.364], [0.101, 4.062, 13.305], [7.365, 1.626, 9.96], [7.197, 1.58, 5.494], [6.397, 8.171, 11.895], [3.241, 4.293, 9.278], [6.487, 5.564, 11.434], [8.646, 0.603, 7.487], [4.045, 3.932, 10.643], [1.56, 3.396, 7.081], [2.054, 3.38, 8.626], [3.373, 7.227, 9.467], [7.964, 3.464, 12.236], [0.895, 7.59, 10.982], [4.119, 0.777, 11.391], [2.267, 8.09, 10.256], [7.62, 7.162, 7.792], [9.89, 1.242, 5.251], [4.726, 0.668, 8.577], [6.83, 0.219, 10.363], [3.598, 2.015, 12.329], [8.622, 8.436, 7.789], [9.714, 10.08, 10.787], [7.112, 6.91, 9.332], [4.021, 1.352, 9.835], [5.532, 0.497, 17.799], [9.582, 4.357, 9.033], [0.354, 4.46, 6.802], [-0.017, 8.813, 11.493], [4.675, 0.869, 5.317], [4.265, 4.461, 6.486], [2.789, 1.186, 15.406], [3.661, 10.243, 5.922], [2.662, 5.782, 9.288], [8.454, 5.859, 7.208], [1.174, 6.525, 12.229], [5.608, 1.663, 7.654], [8.092, 9.773, 10.764], [6.298, 7.531, 6.905], [1.956, 4.042, 18.629], [6.312, 1.647, 23.435], [7.971, 0.664, 16.969], [4.874, 1.646, 21.909], [9.195, 0.454, 15.52], [10.129, 5.141, 21.905], [5.986, 10.394, 21.622], [8.757, 5.14, 23.373], [3.46, 6.901, 21.43], [10.124, 1.645, 21.906], [8.735, 6.852, 17.301], [4.871, 8.647, 21.915], [3.458, 10.399, 21.427], [7.459, 10.394, 23.007], [8.718, 3.385, 21.422], [2.388, 7.874, 17.92], [7.462, 6.893, 23.007], [7.462, 3.39, 23.005], [2.089, 6.86, 16.053], [10.017, 8.93, 19.644], [3.501, 8.651, 23.387], [3.731, 3.213, 19.209], [9.048, 2.603, 14.946], [8.712, 6.895, 21.423], [5.263, 6.737, 19.359], [9.558, 7.075, 19.135], [1.06, 8.646, 23.434], [0.863, 6.736, 18.519], [2.209, 6.895, 23.012], [7.787, 4.732, 17.905], [5.995, 3.394, 21.614], [-0.172, 1.625, 19.628], [4.019, 5.16, 15.233], [9.273, 2.15, 12.995], [0.746, 3.393, 21.614], [6.318, 5.142, 23.435], [0.149, 3.491, 19.041], [3.664, 9.41, 17.229], [4.291, 3.6, 17.314], [2.211, 3.393, 23.008], [4.738, 4.896, 19.825], [2.201, 9.241, 19.396], [0.738, 6.895, 21.621], [4.926, 8.652, 19.761], [0.736, 10.396, 21.621], [0.577, 8.01, 15.433], [2.207, 10.396, 23.011], [8.753, 8.645, 23.378], [3.921, 6.531, 17.911], [0.736, 10.462, 18.794], [3.502, 1.646, 23.383], [3.467, 3.392, 21.426], [8.037, 6.991, 15.379], [5.987, 6.896, 21.624], [1.065, 5.143, 23.434], [10.123, 8.646, 21.907], [4.878, 5.143, 21.91], [10.037, 0.959, 11.519], [9.678, 5.074, 19.739], [0.327, 1.157, 16.743], [8.708, 10.396, 21.42], [0.832, 9.123, 17.092], [8.172, 0.519, 13.682], [6.313, 8.644, 23.437], [2.453, 1.244, 18.745], [0.6, 1.229, 14.201], [1.06, 1.649, 23.436], [6.983, 2.925, 18.004], [3.978, 10.406, 19.193], [1.723, 8.866, 14.09], [3.506, 5.144, 23.379], [8.752, 1.64, 23.38], [6.75, 3.777, 9.52], [2.69, 4.5, 12.778], [10.083, 4.287, 15.367], [1.4, 3.45, 15.774], [9.206, 8.921, 15.263], [6.498, 9.619, 13.405], [5.457, 3.901, 15.424], [9.996, 6.313, 15.02], [5.244, 3.828, 13.229], [2.877, 4.958, 16.782], [2.492, 10.556, 13.605], [4.579, 10.023, 14.126], [4.785, 1.662, 19.844], [4.466, 0.248, 16.024], [5.727, 0.396, 11.633], [7.113, 6.213, 19.05], [6.993, 5.181, 16.151], [5.92, 1.862, 15.766], [3.965, 7.265, 14.013]]}, "run_times": ["melt and quench of 2 cells with the learned potential PET-MAD, 64 runs (163 atoms): 2,089 to 5,390 s each on 4 vCPUs (AMD EPYC, Intel Xeon).", "r²SCAN relaxation, 128 runs (163 atoms): 116 to 1,160 s each on 16 vCPUs (AMD EPYC, Intel Xeon).", "HSE06 single point, 4 runs (163 atoms): 442 to 1,558 s each on 16 vCPUs (AMD EPYC, Intel Xeon)."]}